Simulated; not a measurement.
{"series": "A free film of ZrO2 with faces that come from the fluorite cube's {100}, 2 layers of cations thick, at its crystal's own lattice, with 2 × (O replaced by 2 F) on each face of the cell", "what_changes": "the phase and its face", "about": "These values are gathered from the members' own records, and the series may have further members that aren't given here. A pair of members is compared in the methods that have both. The methods disagree on it if two put it in opposite orders, each by more than any stated margin, and it's otherwise too close to tell if one is within that margin. Signs are counted likewise. A percentage is null where the mean size is within the margin. Agreement between methods doesn't show that they're right.", "quantities": [{"quantity": "the mean surface energy of its two faces, against free HF and H2O at 0 K, in J/m²", "methods_and_checks": ["Single points, in VASP unless another code is named, on r²SCAN+rVV10 structures that the learned potential PET-MAD searched, at 0 K with static nuclei. One-shot HSE06 is HSE06's energy and levels on r²SCAN+rVV10's orbitals, without self-consistency. It hasn't been checked against measurements. A search with twice the effort, from another seed, found a lower form, by over 0.02 J/m², in 3 of 34 films with an ending or moved ions that keep their phase. The largest gain was 0.09 J/m², or 8% of their mean surface energy. The records give the forms so found, but a film with no such start may have missed as much."], "members": [{"member": "monoclinic (P2₁/c), (001)", "note": "The bare film that its change counts from is only metastable, 0.43 J/m² over one that has left the phase, in r²SCAN+rVV10.", "r²SCAN+rVV10": -1.002, "r²SCAN": -1.121, "PBEsol": -0.931, "LDA": -1.051, "one-shot HSE06": -0.996, "HSE06": -1.002}, {"member": "polar orthorhombic (Pca2₁), (001)", "note": "It has left its phase, as it was cut."}, {"member": "polar orthorhombic (Pca2₁), (010)", "note": "A film that we count as having left this phase is 0.13 J/m² lower in r²SCAN+rVV10. Any faces with which it leaves its phase are passed over, so its faces needn't be those that it has at other thicknesses. It lies on another cut of the crystal than the one that breaks the fewest bonds, on which it ended higher or left its phase. Like films may lie on either cut, and a difference between them can be mainly due to that. The bare film that its change counts from lies on another cut of the crystal, so that change includes rearranging the film from one cut to the other. The bare film that its change counts from is only metastable, 0.40 J/m² over one that has left the phase, in r²SCAN+rVV10. It's so thin that its middle lacks one of the crystal's sorts of anion, so our marks don't show whether it keeps the crystal's polarisation, and no shift is given.", "r²SCAN+rVV10": -1.309, "r²SCAN": -1.43, "PBEsol": -1.183, "LDA": -1.336, "one-shot HSE06": -1.285, "HSE06": -1.29}, {"member": "polar orthorhombic (Pca2₁), (100)", "note": "A film that we count as having left this phase is 0.22 J/m² lower in r²SCAN+rVV10. Any faces with which it leaves its phase are passed over, so its faces needn't be those that it has at other thicknesses. Its polar shift is only rough, and can be off by up to 40% of the crystal's. It's taken from its middle cations' bonded anions alone, as the film is too thin or too rearranged for their whole cages.", "r²SCAN+rVV10": -1.113, "r²SCAN": -1.239, "PBEsol": -1.035, "LDA": -1.16, "one-shot HSE06": -1.1, "HSE06": -1.106}, {"member": "tetragonal (P4₂/nmc), (001)", "note": "It has left its phase, as it was cut."}, {"member": "tetragonal (P4₂/nmc), (110)", "note": "It has left its phase, as it was cut."}], "agreement": {"margin": 0.02, "all methods": {"on_each_member's_sign": {"agree": 3, "disagree": 0}, "on_each_pair's_order": {"agree": 3, "disagree": 0}}, "r²SCAN against r²SCAN+rVV10": {"on_each_member's_sign": {"agree": 3, "disagree": 0}, "on_each_pair's_order": {"agree": 3, "disagree": 0}, "mean_difference": -0.122, "mean_absolute_difference_as_percent_of_the_mean_size": 10.7, "mean_absolute_difference_in_changes_between_members_as_percent_of_their_mean_size": 2.3}, "PBEsol against r²SCAN+rVV10": {"on_each_member's_sign": {"agree": 3, "disagree": 0}, "on_each_pair's_order": {"agree": 3, "disagree": 0}, "mean_difference": 0.0917, "mean_absolute_difference_as_percent_of_the_mean_size": 8.0, "mean_absolute_difference_in_changes_between_members_as_percent_of_their_mean_size": 17.9}, "LDA against r²SCAN+rVV10": {"on_each_member's_sign": {"agree": 3, "disagree": 0}, "on_each_pair's_order": {"agree": 3, "disagree": 0}, "mean_difference": -0.041, "mean_absolute_difference_as_percent_of_the_mean_size": 3.6, "mean_absolute_difference_in_changes_between_members_as_percent_of_their_mean_size": 7.2}, "one-shot HSE06 against r²SCAN+rVV10": {"on_each_member's_sign": {"agree": 3, "disagree": 0}, "on_each_pair's_order": {"agree": 3, "disagree": 0}, "mean_difference": 0.0143, "mean_absolute_difference_as_percent_of_the_mean_size": 1.3, "mean_absolute_difference_in_changes_between_members_as_percent_of_their_mean_size": 5.9}, "HSE06 against r²SCAN+rVV10": {"on_each_member's_sign": {"agree": 3, "disagree": 0}, "on_each_pair's_order": {"agree": 3, "disagree": 0}, "mean_difference": 0.00867, "mean_absolute_difference_as_percent_of_the_mean_size": 0.8, "mean_absolute_difference_in_changes_between_members_as_percent_of_their_mean_size": 6.2}}}, {"quantity": "the film's energy over the compound's usual crystal, against free HF and H2O at 0 K, in meV per cation", "methods_and_checks": ["Single points, in VASP unless another code is named, on r²SCAN+rVV10 structures that the learned potential PET-MAD searched, at 0 K with static nuclei. One-shot HSE06 is HSE06's energy and levels on r²SCAN+rVV10's orbitals, without self-consistency. It hasn't been checked against measurements. A search with twice the effort, from another seed, found a lower form, by over 0.02 J/m², in 3 of 34 films with an ending or moved ions that keep their phase. The largest gain was 0.09 J/m², or 8% of their mean surface energy. The records give the forms so found, but a film with no such start may have missed as much."], "members": [{"member": "monoclinic (P2₁/c), (001)", "note": "The bare film that its change counts from is only metastable, 0.43 J/m² over one that has left the phase, in r²SCAN+rVV10.", "r²SCAN+rVV10": -839.2, "r²SCAN": -938.9, "PBEsol": -780.1, "LDA": -880.8, "one-shot HSE06": -834.8, "HSE06": -839.6}, {"member": "polar orthorhombic (Pca2₁), (001)", "note": "It has left its phase, as it was cut.", "r²SCAN+rVV10": -1165.9, "r²SCAN": -1258.7, "PBEsol": -1060.9, "LDA": -1206.2, "one-shot HSE06": -1148.8, "HSE06": -1152.3}, {"member": "polar orthorhombic (Pca2₁), (010)", "note": "A film that we count as having left this phase is 0.13 J/m² lower in r²SCAN+rVV10. Any faces with which it leaves its phase are passed over, so its faces needn't be those that it has at other thicknesses. It lies on another cut of the crystal than the one that breaks the fewest bonds, on which it ended higher or left its phase. Like films may lie on either cut, and a difference between them can be mainly due to that. The bare film that its change counts from lies on another cut of the crystal, so that change includes rearranging the film from one cut to the other. The bare film that its change counts from is only metastable, 0.40 J/m² over one that has left the phase, in r²SCAN+rVV10. It's so thin that its middle lacks one of the crystal's sorts of anion, so our marks don't show whether it keeps the crystal's polarisation, and no shift is given.", "r²SCAN+rVV10": -1060.2, "r²SCAN": -1147.0, "PBEsol": -937.6, "LDA": -1077.8, "one-shot HSE06": -1012.9, "HSE06": -1016.6}, {"member": "polar orthorhombic (Pca2₁), (100)", "note": "A film that we count as having left this phase is 0.22 J/m² lower in r²SCAN+rVV10. Any faces with which it leaves its phase are passed over, so its faces needn't be those that it has at other thicknesses. Its polar shift is only rough, and can be off by up to 40% of the crystal's. It's taken from its middle cations' bonded anions alone, as the film is too thin or too rearranged for their whole cages.", "r²SCAN+rVV10": -859.1, "r²SCAN": -944.9, "PBEsol": -778.9, "LDA": -891.9, "one-shot HSE06": -821.0, "HSE06": -825.9}, {"member": "tetragonal (P4₂/nmc), (001)", "note": "It has left its phase, as it was cut.", "r²SCAN+rVV10": -1032.8, "r²SCAN": -1108.1, "PBEsol": -913.0, "LDA": -1086.2, "one-shot HSE06": -969.8, "HSE06": -973.7}, {"member": "tetragonal (P4₂/nmc), (110)", "note": "It has left its phase, as it was cut.", "r²SCAN+rVV10": -1146.7, "r²SCAN": -1236.8, "PBEsol": -1043.6, "LDA": -1197.9, "one-shot HSE06": -1126.7, "HSE06": -1130.3}], "agreement": {"margin": 3.0, "all methods": {"on_each_member's_sign": {"agree": 6, "disagree": 0}, "on_each_pair's_order": {"agree": 13, "disagree": 2}}, "r²SCAN against r²SCAN+rVV10": {"on_each_member's_sign": {"agree": 6, "disagree": 0}, "on_each_pair's_order": {"agree": 15, "disagree": 0}, "mean_difference": -88.4, "mean_absolute_difference_as_percent_of_the_mean_size": 8.7, "mean_absolute_difference_in_changes_between_members_as_percent_of_their_mean_size": 5.8}, "PBEsol against r²SCAN+rVV10": {"on_each_member's_sign": {"agree": 6, "disagree": 0}, "on_each_pair's_order": {"agree": 14, "disagree": 0, "too_close_to_tell": 1}, "mean_difference": 98.3, "mean_absolute_difference_as_percent_of_the_mean_size": 9.7, "mean_absolute_difference_in_changes_between_members_as_percent_of_their_mean_size": 17.4}, "LDA against r²SCAN+rVV10": {"on_each_member's_sign": {"agree": 6, "disagree": 0}, "on_each_pair's_order": {"agree": 14, "disagree": 1}, "mean_difference": -39.5, "mean_absolute_difference_as_percent_of_the_mean_size": 3.9, "mean_absolute_difference_in_changes_between_members_as_percent_of_their_mean_size": 9.3}, "one-shot HSE06 against r²SCAN+rVV10": {"on_each_member's_sign": {"agree": 6, "disagree": 0}, "on_each_pair's_order": {"agree": 14, "disagree": 1}, "mean_difference": 31.7, "mean_absolute_difference_as_percent_of_the_mean_size": 3.1, "mean_absolute_difference_in_changes_between_members_as_percent_of_their_mean_size": 15.9}, "HSE06 against r²SCAN+rVV10": {"on_each_member's_sign": {"agree": 6, "disagree": 0}, "on_each_pair's_order": {"agree": 14, "disagree": 1}, "mean_difference": 27.6, "mean_absolute_difference_as_percent_of_the_mean_size": 2.7, "mean_absolute_difference_in_changes_between_members_as_percent_of_their_mean_size": 16.0}}}, {"quantity": "the film's gap, in eV", "methods_and_checks": ["Single points, in VASP unless another code is named, on r²SCAN+rVV10 structures that the learned potential PET-MAD searched, at 0 K with static nuclei. One-shot HSE06 is HSE06's energy and levels on r²SCAN+rVV10's orbitals, without self-consistency. The crystals' ionisation energies in HSE06, one-shot or self-consistent, against 9 from photoemission on oxides and GaN: 7% off on average (our mark is 10%), and 3 are too large in size; the changes between them are 71% off (mark 50%), and 24 of 27 go the right way. This missed our marks. A search with twice the effort, from another seed, found a lower form, by over 0.02 J/m², in 3 of 34 films with an ending or moved ions that keep their phase. The largest gain was 0.09 J/m², or 8% of their mean surface energy. The records give the forms so found, but a film with no such start may have missed as much. One-shot gaps are wider than self-consistent ones by 10% in TiO2, 32% in CeO2, and within 5% of them in our other compounds that had both."], "members": [{"member": "monoclinic (P2₁/c), (001)", "note": "The bare film that its change counts from is only metastable, 0.43 J/m² over one that has left the phase, in r²SCAN+rVV10.", "r²SCAN+rVV10": 4.99, "one-shot HSE06": 6.29, "HSE06": 6.2}, {"member": "polar orthorhombic (Pca2₁), (001)", "note": "It has left its phase, as it was cut.", "r²SCAN+rVV10": 4.76, "one-shot HSE06": 6.02, "HSE06": 5.92}, {"member": "polar orthorhombic (Pca2₁), (010)", "note": "A film that we count as having left this phase is 0.13 J/m² lower in r²SCAN+rVV10. Any faces with which it leaves its phase are passed over, so its faces needn't be those that it has at other thicknesses. It lies on another cut of the crystal than the one that breaks the fewest bonds, on which it ended higher or left its phase. Like films may lie on either cut, and a difference between them can be mainly due to that. The bare film that its change counts from lies on another cut of the crystal, so that change includes rearranging the film from one cut to the other. The bare film that its change counts from is only metastable, 0.40 J/m² over one that has left the phase, in r²SCAN+rVV10. It's so thin that its middle lacks one of the crystal's sorts of anion, so our marks don't show whether it keeps the crystal's polarisation, and no shift is given.", "r²SCAN+rVV10": 4.72, "one-shot HSE06": 6.06, "HSE06": 5.95}, {"member": "polar orthorhombic (Pca2₁), (100)", "note": "A film that we count as having left this phase is 0.22 J/m² lower in r²SCAN+rVV10. Any faces with which it leaves its phase are passed over, so its faces needn't be those that it has at other thicknesses. Its polar shift is only rough, and can be off by up to 40% of the crystal's. It's taken from its middle cations' bonded anions alone, as the film is too thin or too rearranged for their whole cages.", "r²SCAN+rVV10": 4.95, "one-shot HSE06": 6.23, "HSE06": 6.14}, {"member": "tetragonal (P4₂/nmc), (001)", "note": "It has left its phase, as it was cut.", "r²SCAN+rVV10": 4.73, "one-shot HSE06": 6.03, "HSE06": 5.94}, {"member": "tetragonal (P4₂/nmc), (110)", "note": "It has left its phase, as it was cut.", "r²SCAN+rVV10": 4.65, "one-shot HSE06": 5.91, "HSE06": 5.81}], "agreement": {"margin": 0.05, "all methods": {"on_each_member's_sign": {"agree": 6, "disagree": 0}, "on_each_pair's_order": {"agree": 11, "disagree": 0, "too_close_to_tell": 4}}, "one-shot HSE06 against r²SCAN+rVV10": {"on_each_member's_sign": {"agree": 6, "disagree": 0}, "on_each_pair's_order": {"agree": 11, "disagree": 0, "too_close_to_tell": 4}, "mean_difference": 1.29, "mean_absolute_difference_as_percent_of_the_mean_size": 26.9, "mean_absolute_difference_in_changes_between_members_as_percent_of_their_mean_size": 22.3}, "HSE06 against r²SCAN+rVV10": {"on_each_member's_sign": {"agree": 6, "disagree": 0}, "on_each_pair's_order": {"agree": 11, "disagree": 0, "too_close_to_tell": 4}, "mean_difference": 1.19, "mean_absolute_difference_as_percent_of_the_mean_size": 24.9, "mean_absolute_difference_in_changes_between_members_as_percent_of_their_mean_size": 21.5}}}, {"quantity": "the crystal's ionisation energy through the film's faces, as their mean, in eV", "methods_and_checks": ["Single points, in VASP unless another code is named, on r²SCAN+rVV10 structures that the learned potential PET-MAD searched, at 0 K with static nuclei. One-shot HSE06 is HSE06's energy and levels on r²SCAN+rVV10's orbitals, without self-consistency. The crystals' ionisation energies in HSE06, one-shot or self-consistent, against 9 from photoemission on oxides and GaN: 7% off on average (our mark is 10%), and 3 are too large in size; the changes between them are 71% off (mark 50%), and 24 of 27 go the right way. This missed our marks. A search with twice the effort, from another seed, found a lower form, by over 0.02 J/m², in 3 of 34 films with an ending or moved ions that keep their phase. The largest gain was 0.09 J/m², or 8% of their mean surface energy. The records give the forms so found, but a film with no such start may have missed as much. One-shot gaps are wider than self-consistent ones by 10% in TiO2, 32% in CeO2, and within 5% of them in our other compounds that had both."], "members": [{"member": "monoclinic (P2₁/c), (001)", "note": "The bare film that its change counts from is only metastable, 0.43 J/m² over one that has left the phase, in r²SCAN+rVV10.", "r²SCAN+rVV10": 9.71, "one-shot HSE06": 10.44, "HSE06": 10.57}, {"member": "polar orthorhombic (Pca2₁), (001)", "note": "It has left its phase, as it was cut."}, {"member": "polar orthorhombic (Pca2₁), (010)", "note": "A film that we count as having left this phase is 0.13 J/m² lower in r²SCAN+rVV10. Any faces with which it leaves its phase are passed over, so its faces needn't be those that it has at other thicknesses. It lies on another cut of the crystal than the one that breaks the fewest bonds, on which it ended higher or left its phase. Like films may lie on either cut, and a difference between them can be mainly due to that. The bare film that its change counts from lies on another cut of the crystal, so that change includes rearranging the film from one cut to the other. The bare film that its change counts from is only metastable, 0.40 J/m² over one that has left the phase, in r²SCAN+rVV10. It's so thin that its middle lacks one of the crystal's sorts of anion, so our marks don't show whether it keeps the crystal's polarisation, and no shift is given.", "r²SCAN+rVV10": 8.63, "one-shot HSE06": 9.38, "HSE06": 9.44}, {"member": "polar orthorhombic (Pca2₁), (100)", "note": "A film that we count as having left this phase is 0.22 J/m² lower in r²SCAN+rVV10. Any faces with which it leaves its phase are passed over, so its faces needn't be those that it has at other thicknesses. Its polar shift is only rough, and can be off by up to 40% of the crystal's. It's taken from its middle cations' bonded anions alone, as the film is too thin or too rearranged for their whole cages.", "r²SCAN+rVV10": 9.62, "one-shot HSE06": 10.36, "HSE06": 10.5}, {"member": "tetragonal (P4₂/nmc), (001)", "note": "It has left its phase, as it was cut."}, {"member": "tetragonal (P4₂/nmc), (110)", "note": "It has left its phase, as it was cut."}], "agreement": {"margin": 0.05, "all methods": {"on_each_member's_sign": {"agree": 3, "disagree": 0}, "on_each_pair's_order": {"agree": 3, "disagree": 0}}, "one-shot HSE06 against r²SCAN+rVV10": {"on_each_member's_sign": {"agree": 3, "disagree": 0}, "on_each_pair's_order": {"agree": 3, "disagree": 0}, "mean_difference": 0.74, "mean_absolute_difference_as_percent_of_the_mean_size": 7.9, "mean_absolute_difference_in_changes_between_members_as_percent_of_their_mean_size": 1.9}, "HSE06 against r²SCAN+rVV10": {"on_each_member's_sign": {"agree": 3, "disagree": 0}, "on_each_pair's_order": {"agree": 3, "disagree": 0}, "mean_difference": 0.85, "mean_absolute_difference_as_percent_of_the_mean_size": 9.1, "mean_absolute_difference_in_changes_between_members_as_percent_of_their_mean_size": 6.5}}}, {"quantity": "the energy of the change from the bare film, against free HF and H2O at 0 K, in eV for each (O replaced by 2 F)", "methods_and_checks": ["Single points, in VASP unless another code is named, on r²SCAN+rVV10 structures that the learned potential PET-MAD searched, at 0 K with static nuclei. One-shot HSE06 is HSE06's energy and levels on r²SCAN+rVV10's orbitals, without self-consistency. It hasn't been checked against measurements. A search with twice the effort, from another seed, found a lower form, by over 0.02 J/m², in 3 of 34 films with an ending or moved ions that keep their phase. The largest gain was 0.09 J/m², or 8% of their mean surface energy. The records give the forms so found, but a film with no such start may have missed as much."], "members": [{"member": "monoclinic (P2₁/c), (001)", "note": "The bare film that its change counts from is only metastable, 0.43 J/m² over one that has left the phase, in r²SCAN+rVV10.", "r²SCAN+rVV10": -2.533, "r²SCAN": -2.453, "PBEsol": -2.227, "LDA": -2.548, "one-shot HSE06": -2.257, "HSE06": -2.261}, {"member": "polar orthorhombic (Pca2₁), (010)", "note": "A film that we count as having left this phase is 0.13 J/m² lower in r²SCAN+rVV10. Any faces with which it leaves its phase are passed over, so its faces needn't be those that it has at other thicknesses. It lies on another cut of the crystal than the one that breaks the fewest bonds, on which it ended higher or left its phase. Like films may lie on either cut, and a difference between them can be mainly due to that. The bare film that its change counts from lies on another cut of the crystal, so that change includes rearranging the film from one cut to the other. The bare film that its change counts from is only metastable, 0.40 J/m² over one that has left the phase, in r²SCAN+rVV10. It's so thin that its middle lacks one of the crystal's sorts of anion, so our marks don't show whether it keeps the crystal's polarisation, and no shift is given.", "r²SCAN+rVV10": -2.73, "r²SCAN": -2.649, "PBEsol": -2.311, "LDA": -2.623, "one-shot HSE06": -2.418, "HSE06": -2.42}, {"member": "tetragonal (P4₂/nmc), (001)", "note": "It has left its phase, as it was cut.", "r²SCAN+rVV10": -2.325, "r²SCAN": -2.228, "PBEsol": -1.998, "LDA": -2.378, "one-shot HSE06": -2.003, "HSE06": -2.008}, {"member": "tetragonal (P4₂/nmc), (110)", "note": "It has left its phase, as it was cut.", "r²SCAN+rVV10": -3.621, "r²SCAN": -3.541, "PBEsol": -3.228, "LDA": -3.592, "one-shot HSE06": -3.385, "HSE06": -3.384}], "agreement": {"margin": 0.03, "all methods": {"on_each_member's_sign": {"agree": 4, "disagree": 0}, "on_each_pair's_order": {"agree": 6, "disagree": 0}}, "r²SCAN against r²SCAN+rVV10": {"on_each_member's_sign": {"agree": 4, "disagree": 0}, "on_each_pair's_order": {"agree": 6, "disagree": 0}, "mean_difference": 0.0845, "mean_absolute_difference_as_percent_of_the_mean_size": 3.0, "mean_absolute_difference_in_changes_between_members_as_percent_of_their_mean_size": 1.3}, "PBEsol against r²SCAN+rVV10": {"on_each_member's_sign": {"agree": 4, "disagree": 0}, "on_each_pair's_order": {"agree": 6, "disagree": 0}, "mean_difference": 0.361, "mean_absolute_difference_as_percent_of_the_mean_size": 12.9, "mean_absolute_difference_in_changes_between_members_as_percent_of_their_mean_size": 9.9}, "LDA against r²SCAN+rVV10": {"on_each_member's_sign": {"agree": 4, "disagree": 0}, "on_each_pair's_order": {"agree": 6, "disagree": 0}, "mean_difference": 0.017, "mean_absolute_difference_as_percent_of_the_mean_size": 1.8, "mean_absolute_difference_in_changes_between_members_as_percent_of_their_mean_size": 12.8}, "one-shot HSE06 against r²SCAN+rVV10": {"on_each_member's_sign": {"agree": 4, "disagree": 0}, "on_each_pair's_order": {"agree": 6, "disagree": 0}, "mean_difference": 0.286, "mean_absolute_difference_as_percent_of_the_mean_size": 10.2, "mean_absolute_difference_in_changes_between_members_as_percent_of_their_mean_size": 7.2}, "HSE06 against r²SCAN+rVV10": {"on_each_member's_sign": {"agree": 4, "disagree": 0}, "on_each_pair's_order": {"agree": 6, "disagree": 0}, "mean_difference": 0.284, "mean_absolute_difference_as_percent_of_the_mean_size": 10.1, "mean_absolute_difference_in_changes_between_members_as_percent_of_their_mean_size": 6.8}}}, {"quantity": "the mean surface stress, in N/m", "methods_and_checks": ["Single points, in VASP unless another code is named, on r²SCAN+rVV10 structures that the learned potential PET-MAD searched, at 0 K with static nuclei. One-shot HSE06 is HSE06's energy and levels on r²SCAN+rVV10's orbitals, without self-consistency. It hasn't been checked against measurements. A search with twice the effort, from another seed, found a lower form, by over 0.02 J/m², in 3 of 34 films with an ending or moved ions that keep their phase. The largest gain was 0.09 J/m², or 8% of their mean surface energy. The records give the forms so found, but a film with no such start may have missed as much."], "members": [{"member": "monoclinic (P2₁/c), (001)", "note": "The bare film that its change counts from is only metastable, 0.43 J/m² over one that has left the phase, in r²SCAN+rVV10.", "r²SCAN+rVV10": -0.3}, {"member": "polar orthorhombic (Pca2₁), (001)", "note": "It has left its phase, as it was cut."}, {"member": "polar orthorhombic (Pca2₁), (010)", "note": "A film that we count as having left this phase is 0.13 J/m² lower in r²SCAN+rVV10. Any faces with which it leaves its phase are passed over, so its faces needn't be those that it has at other thicknesses. It lies on another cut of the crystal than the one that breaks the fewest bonds, on which it ended higher or left its phase. Like films may lie on either cut, and a difference between them can be mainly due to that. The bare film that its change counts from lies on another cut of the crystal, so that change includes rearranging the film from one cut to the other. The bare film that its change counts from is only metastable, 0.40 J/m² over one that has left the phase, in r²SCAN+rVV10. It's so thin that its middle lacks one of the crystal's sorts of anion, so our marks don't show whether it keeps the crystal's polarisation, and no shift is given.", "r²SCAN+rVV10": 0.87}, {"member": "polar orthorhombic (Pca2₁), (100)", "note": "A film that we count as having left this phase is 0.22 J/m² lower in r²SCAN+rVV10. Any faces with which it leaves its phase are passed over, so its faces needn't be those that it has at other thicknesses. Its polar shift is only rough, and can be off by up to 40% of the crystal's. It's taken from its middle cations' bonded anions alone, as the film is too thin or too rearranged for their whole cages.", "r²SCAN+rVV10": 0.05}, {"member": "tetragonal (P4₂/nmc), (001)", "note": "It has left its phase, as it was cut."}, {"member": "tetragonal (P4₂/nmc), (110)", "note": "It has left its phase, as it was cut."}]}]}